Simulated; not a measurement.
{"formula": "Ba2Sr6IrPd", "space_group": "Fm-3m", "property": "relaxed structure and formation energy", "method": {"name": "r²SCAN", "program": "our DFT code", "known_error": "On alloys and other crystals with few anions or none in our tests, it missed measured formation enthalpies by 0.05 eV per atom and volumes by 1.5% on average. Its competing phases and elements may have used any of our builds. Put on one zero, their energies agreed within 0.13 meV per atom in nine of ten, but about one magnetic run in fifty ended in another state."}, "notes": ["A learned potential took the relaxation's first steps, and DFT finished it. No distortion of lower symmetry was looked for, except any that an order of spins or orbitals brings, so the crystal may be unstable against one.", "The values with spin–orbit coupling rest on a further run, with no atom moved and the spins started along c. All the others leave it out. In our tests on six compounds, our DFT code and VASP differed by 0.01 eV per atom on average in the coupling's effect on the formation energy.", "The hull is built from a list of measured and predicted phases of these elements, in the same method. Most of those were relaxed by a learned potential and then loosely by DFT, which in a few left the potential's cell as it was.", "In our tests the cohesive energies of 22 transition metals missed by 0.4 eV per atom on average, and a compound carries its elements' errors in proportion.", "The states at the Fermi level are averaged over about 0.1 eV.", "Our list of phases has no other structure of this formula, so none was compared."], "caution": "Some of these results are doubtful; see the notes after them.", "structure": {"cell": {"a": 12.201}, "sites": [["Ba", "8c", 0.25, 0.25, 0.25], ["Sr", "24e", 0.2445, 0, 0], ["Ir", "4a", 0, 0, 0], ["Pd", "4b", 0.5, 0.5, 0.5]], "relaxed_in": "r²SCAN", "before_relaxation": {"source": "a calculated one from the Alexandria database", "space_group": "Fm-3m", "cell": {"a": 12.189}, "sites": [["Ba", "8c", 0.25, 0.25, 0.25], ["Sr", "24e", 0.2446, 0, 0], ["Ir", "4a", 0, 0, 0], ["Pd", "4b", 0.5, 0.5, 0.5]]}}, "values": {"formation_energy_eV_per_atom": -0.197, "energy_above_hull_meV_per_atom": 58, "cohesive_energy_eV_per_atom": 2.8, "band_gap_eV": 0.0, "states_at_fermi_level_per_eV_per_atom": 0.66, "unenhanced_sommerfeld_coefficient_mJ_per_K2_per_mol_of_atoms": 1.54, "density_g_per_cm3": 4.02, "volume_Å3_per_atom": 45.41, "magnetic_order": "ferromagnetic", "kind_of_order_is_decided_in_this_method": false, "net_moment_μB_per_formula_unit": 1.61, "formation_energy_with_spin_orbit_eV_per_atom": -0.183, "band_gap_with_spin_orbit_eV": 0.0, "states_at_fermi_level_with_spin_orbit_per_eV_per_atom": 0.68, "dimensions_of_bonding": 3, "is_polar": false, "nearest_neighbours_Å": {"Sr–Ir": 2.98, "Sr–Pd": 3.12, "Ba–Sr": 4.31}, "neighbours": {"Ba": "12 Sr at 4.31 Å [cuboctahedron]", "Sr": "1 Ir at 2.98 Å, 1 Pd at 3.12 Å (Ir–Sr–Pd 180°), 4 Sr at 4.22 Å and 4 Ba at 4.31 Å", "Ir": "6 Sr at 2.98 Å [octahedron]", "Pd": "6 Sr at 3.12 Å [octahedron]"}, "lowest_mixture_of_other_formulas": [{"formula": "Sr6Ir", "space_group": "Pnma", "share_of_atoms": 0.42, "formation_energy_eV_per_atom": -0.158, "structure_is_from": "Alexandria"}, {"formula": "Sr7Pd3", "space_group": "Pnma", "share_of_atoms": 0.333, "formation_energy_eV_per_atom": -0.425, "structure_is_by_analogy": true}, {"formula": "Ba6Ir", "space_group": "Pnma", "share_of_atoms": 0.233, "formation_energy_eV_per_atom": -0.181, "structure_is_from": "Alexandria"}, {"formula": "SrIr", "space_group": "P6_3/mmc", "share_of_atoms": 0.013, "formation_energy_eV_per_atom": -0.361, "structure_is_by_analogy": true}], "energy_above_that_mixture_meV_per_atom": 58}, "notes_on_the_results": {"notes": ["The formation energy is relative to bcc Ba, fcc Sr (ferromagnetic in r²SCAN, unlike the real metal; the moments lower that metal by about 8 meV per Sr atom), fcc Ir and fcc Pd (ferromagnetic in r²SCAN, unlike the real metal; the moments lower that metal by about 10 meV per Pd atom).", "The magnetic order is undecided, since a rougher run with opposed spins, which are slight within the atomic spheres, ended near or below parallel spins and wasn't followed up. DFT often gives a metal weak moments that the real one lacks, so this one's may not be real."]}, "run_times": {"relaxation_and_ground_state": ["The learned potential PET-MAD, first guess at the structure, which DFT may not use (10 atoms): 10 s on 4 vCPUs (AMD EPYC).", "Our DFT code, r²SCAN single point, 3 runs (10 atoms): from 5 s (4×4×4 k-mesh, light settings) to 15 s (3×3×3 k-mesh, spin-polarised) on 4 vCPUs (AMD EPYC), summing to 30 s.", "Our DFT code, r²SCAN single point, 2 runs (20 atoms, 32 k-points, spin-polarised, light settings): 12 to 73 s each on 16 vCPUs (AMD EPYC).", "Our DFT code, r²SCAN relaxation, 3 runs (10 atoms): from 10 s (6×6×6 k-mesh, 4 steps) to 20 s (5×5×5 k-mesh, spin-polarised, 5 steps) on 16 vCPUs (AMD EPYC), summing to 45 s.", "Our DFT code, r²SCAN single point with band energies (10 atoms, 6×6×6 k-mesh, bands at 29 k-points, spin-polarised): 21 s on 16 vCPUs (Intel Xeon).", "Our DFT code, r²SCAN single point with density of states (10 atoms, 4×4×4 k-mesh, 8×8×8 k-mesh for the density of states, spin-polarised): 17 s on 16 vCPUs (AMD EPYC).", "Our DFT code, r²SCAN+SOC single point with density of states (10 atoms, 4×4×4 k-mesh, 8×8×8 k-mesh for the density of states): 61 s on 16 vCPUs (AMD EPYC).", "Together these used 64 vCPU-minutes."]}}